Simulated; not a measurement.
{"subject": "A step of wet etching: the Al–O bond of Al(OH)₂(H₂O)–OAl(OH)₂(H₂O), attacked in water by H₂PO₄⁻, with 3 further water molecules", "context": "The cluster is a free molecule that stands for one site of Al₂O₃, with no lattice to hold it. A metal starts with at most four neighbours here, fewer than it has in many solids, and so may react far more easily than its film. Its levels include its uptake of water, which is taken to be fast, so they aren't like for like with a nonmetal's. It can take up only the case's own few waters, which it shares with any second metal, so it may still have too few. The etchant is met in hot phosphoric acid. Clusters and etchants are crossed systematically, so this needn't be a workable etch, and one step's rate isn't a film's etch rate.", "cluster_smiles": "[OH][Al]([OH])(<-[OH2])[O:2][Al:1]([OH])([OH])<-[OH2]", "etchant_smiles": "[O-:3]P(O)(O)=O", "numbered_atoms": "1 is the centre, 2 leaves it, and 3 or an atom like it attacks. Protons on N, O, S and halogens are free to move, so the names are of the starting forms.", "total_charge": -1, "method": {"search": "A learned potential (OrbMol-v2), with a correction for the solvent that we fitted to DFT, searched at random for the complexes, intermediates and saddles, with protons passing directly or by way of the other molecules. It kept only paths on which the named etchant breaks the named bond, though a water may bind the centre too, and which leave the cluster's other bonds whole. So an attack by another of the molecules, on another bond or on a capping group may be faster. It also left out structures with a further bridge to a metal, which can be much lower. Most of that search ran on a quicker network that we taught to copy the potential, which then refined the lowest. A second search tried more of the waters on each metal, and other ways of sharing them and their protons, at the minima and saddles of the likelier paths, and a third did so again at those that then seemed to decide the barrier. DFT converged those that seemed clearly lower, and ωB97M-V chose among them. B3LYP-D4 binds each of a metal's ligands about 10 kJ/mol more weakly than ωB97M-V. That, and its liking for H₃O⁺, were then allowed for in choosing those forms, the paths and the side wells. All structures are closed shells, so no path by way of radicals, or of the solid's own electrons and holes, was searched.", "structures_and_vibrations": "B3LYP-D4 in PySCF, in a C-PCM continuum of water with SMD's radii (but at least 2 Å for metals), then converged the lowest candidates, followed each saddle downhill to both its ends by relaxations in short steps, and gave the vibrations, by differences of its forces. Its basis is def2-SVP on H to F, and def2-TZVP on heavier atoms without the main groups' f functions, with diffuse functions on N, chalcogens and halogens. Every structure, vibration and energy here is from DFT or beyond. ", "energies": "Final energies are single points by PySCF, in the def2-TZVPD basis with density fitting, in SMD's continuum of water at 25 °C, with SMD18's radii for Br and I and at least 2 Å for each metal. Elements past Kr have def2's scalar-relativistic core potentials, and there is no other relativity, no spin–orbit coupling and no counterpoise correction. The second continuum is C-PCM, with 1.2 times the van der Waals radii (1.32 Å for H, and at least 2.4 Å for metals) and no surface tensions. The values in a vacuum are on the same structures. There most ions with two or more negative charges don't bind their last electrons, which only the basis holds in. CCSD(T) is a composite estimate of its basis limit in a vacuum, with ωB97M-V's solvation energy added: Hartree–Fock in quadruple zeta, MP2's correlation extrapolated from triple and quadruple zeta (both by PySCF), and Psi4's DLPNO-CCSD(T) less its local MP2 in triple zeta, with its normal cut-offs, but for a tight one on pairs and looser ones on triples. The bases are jun-cc-pV(n+d)Z for H, B to F and Al to Cl, cc-pwCVnZ for the d block, and aug-cc-pwCVnZ less its highest diffuse shell for the heavier p block, with core potentials from Cu on. The d block's outer cores and the heavier p block's d shells are correlated, and other cores are frozen. On 14 small reactions of ours, the local approximation was 0.014 eV (0.6% of their mean size) from canonical CCSD(T) on average, and at most 0.04 eV (3%), and bound every complex a little too weakly. ωB97M-V was repeated in def2-QZVPPD, as a check of the basis. Psi4 repeated ωB97M-V as a second code, with PCMSolver's IEF-PCM on the same spheres, in the median of five tilings. It began from PySCF's orbitals in a small basis, and took from PySCF SMD's surface tensions and any core potentials' integrals.", "charges_and_bond_orders": "Charges, Wiberg's bond orders (both in intrinsic atomic orbitals) and frontier levels are ωB97M-V's in SMD. Atoms are numbered by their lines in that point's own structure, and angles are in degrees.", "free_energies": "A free energy adds to each method's energy the zero-point and thermal terms of a rigid rotor and harmonic oscillator, with Grimme's free-rotor entropy for soft modes, at 1 mol/L. Each state is the lowest arrangement that was found for it, with no symmetry number or entropy of conformers, so values are for one bond. Changes of conformer and of hydrogen bonds, the moves of protons away from an intermediate's centre or within the reactants' and products' complexes, and a metal's uptake of water are all taken to be fast.", "barriers_and_rates": "The barrier is the largest rise in free energy along the path, from the separate reactants, their complex, or any intermediate that is reached before that rise's top. B3LYP-D4, with estimated thermal terms, judges which minima off the path are so reached. But where such a minimum seemed deep enough to raise the barrier, and its way in lay within about 30 kJ/mol of that top, ωB97M-V at 25 °C settles it for all methods. Every method's barrier is along the path that is lowest by ωB97M-V, which needn't be its own lowest. Rates are Eyring's, with no tunnelling or recrossing. The continuum is that of pure water at 25 °C at every temperature, which is a rough stand-in for a hot or concentrated bath, and its own entropy is counted in the energy. Bringing molecules together costs a gas's entropy here, so a barrier from the separate reactants probably grows too fast with temperature, by roughly 15 kJ/mol in 100 K, and these rates give no reliable activation energy."}, "known_errors": "These calculations missed their check against measurements, in every method. On 31 measured rates of molecules in water, ωB97M-V's barriers are 13 kJ/mol (17%) off on average, which is over a hundredfold in rate. It orders 49 of 53 clearly different pairs of molecules' rates rightly, but its differences are about as far off as the measured ones are large. Against 19 etch rates of Si, Ge and their compounds, each taken as one site's barrier, it's 27 kJ/mol (30%) off, and orders only 16 of 21 clear pairs rightly, so it doesn't predict selectivities. Its 22 activation energies are 30 kJ/mol (51%) too low on average. No molecule tested an oxidation, fluoride's attack on Si, or any bond of Si or Ge but Si–O, and nothing tested HfO₂, ZrO₂, a low-k film or any III–V compound but AlN. For metals, ωB97M-V's barriers are 15 kJ/mol (29%) too low on average for eight exchanges on dissolved Al and Ga. Against nine etch rates of metals' oxides they are 44 (54%) too low, and order only 8 of 14 clear pairs rightly. In our own tests, three new searches in place of the one, with an earlier and less thorough way of following them up, moved 102 barriers by 4 kJ/mol (6%) on average, 13 of them by over 10, and by at most 26. Converging and vibrating the structures again in a triple-zeta basis on every atom moved 21 smaller cases' barriers by 1.2 kJ/mol (1.4%) on average, and by at most 4. The forces leave out the grid's response. Adding it, on a finer grid, moved 34 structures' free energies by 0.3 kJ/mol on average (0.4% of a typical barrier), and by at most 3.", "separate_reactants": {"about": "The zero of every level is the cluster alone at 1 mol/L, and the etchant together with its waters at 1 mol/L, each in the continuum. The cluster's form has OH(Al) and OH(Al)(Al) in place of the named form's O(Al)(Al) and OH₂(Al), since none was found that is clearly lower by ωB97M-V. Its metal has taken up no more water there, so the other levels include any that it then binds.", "cluster": {"centre": "Al6", "centre's_charge": 1.58, "centre's_neighbours": [{"atoms": "Al6–O5", "group": "OH(Al), which leaves", "length_ang": 1.843, "bond_order": 0.41, "charge": -0.9, "hydrogen_bonds_accepted": 0}, {"atoms": "Al6–O7", "group": "OH", "length_ang": 1.738, "bond_order": 0.66, "charge": -0.99, "hydrogen_bonds_accepted": 0, "angle_from_the_leaving_atom": 109}, {"atoms": "Al6–O8", "group": "OH", "length_ang": 1.74, "bond_order": 0.66, "charge": -0.99, "hydrogen_bonds_accepted": 0, "angle_from_the_leaving_atom": 112}, {"atoms": "Al6–O9", "group": "OH", "length_ang": 1.78, "bond_order": 0.53, "charge": -0.9, "hydrogen_bonds_accepted": 1, "angle_from_the_leaving_atom": 97}], "highest_filled_eV": -10.886, "lowest_empty_eV": 0.419}, "etchant_with_its_waters": {"molecules": "H₂PO₄⁻ + 3 H₂O", "highest_filled_eV": -10.132}}, "mechanism": "binding first: the metal takes a new group, beside its waters or in place of one, and the bond breaks afterwards", "lowest_path_found": [{"point": "the reactants' complex", "molecules": "Al₂H₁₃O₉⁺ + HPO₄²⁻ + H₂O", "free_energy_at_25_C_kJ_per_mol": {"ωB97M-V": -26.2, "PBE0-D3(BJ)": -26.2, "r²SCAN-D4": -38.6, "LC-ωPBE-D3(BJ)": -28.5, "ωB97M-V in C-PCM": -33.2}, "energy_without_thermal_terms_by_ωB97M-V_kJ_per_mol": -108.5, "centre": "Al6", "centre's_charge": 1.47, "centre's_neighbours": [{"atoms": "Al6–O5", "group": "OH(Al), which leaves", "length_ang": 1.895, "bond_order": 0.4, "charge": -0.91, "hydrogen_bonds_accepted": 0}, {"atoms": "Al6–O7", "group": "OH₂", "length_ang": 1.949, "bond_order": 0.36, "charge": -0.74, "hydrogen_bonds_accepted": 0, "angle_from_the_leaving_atom": 87}, {"atoms": "Al6–O8", "group": "OH", "length_ang": 1.801, "bond_order": 0.57, "charge": -1.01, "hydrogen_bonds_accepted": 0, "angle_from_the_leaving_atom": 177}, {"atoms": "Al6–O9", "group": "OH₂", "length_ang": 1.965, "bond_order": 0.34, "charge": -0.73, "hydrogen_bonds_accepted": 0, "angle_from_the_leaving_atom": 87}, {"atoms": "Al6–O16", "group": "OH₂", "length_ang": 1.962, "bond_order": 0.35, "charge": -0.72, "hydrogen_bonds_accepted": 0, "angle_from_the_leaving_atom": 91}, {"atoms": "Al6–O17", "group": "OH₂", "length_ang": 1.96, "bond_order": 0.34, "charge": -0.72, "hydrogen_bonds_accepted": 0, "angle_from_the_leaving_atom": 87}]}, {"point": "saddle 1", "what": "Between the two ends of its descents, Al6–O13 forms and H23 moves from O12 to O8.", "unstable_mode_per_cm": "119i", "that_mode_mostly_changes": ["Al6–O13"], "free_energy_at_25_C_kJ_per_mol": {"ωB97M-V": -10.2, "PBE0-D3(BJ)": -8.4, "r²SCAN-D4": -19.6, "LC-ωPBE-D3(BJ)": -9.6, "ωB97M-V in C-PCM": -35.2}, "energy_without_thermal_terms_by_ωB97M-V_kJ_per_mol": -90.6, "centre": "Al6", "centre's_charge": 1.49, "centre's_neighbours": [{"atoms": "Al6–O5", "group": "OH(Al), which leaves", "length_ang": 1.842, "bond_order": 0.41, "charge": -0.89, "hydrogen_bonds_accepted": 0}, {"atoms": "Al6–O7", "group": "OH", "length_ang": 1.752, "bond_order": 0.64, "charge": -0.99, "hydrogen_bonds_accepted": 0, "angle_from_the_leaving_atom": 117}, {"atoms": "Al6–O8", "group": "OH", "length_ang": 1.779, "bond_order": 0.55, "charge": -0.92, "hydrogen_bonds_accepted": 1, "angle_from_the_leaving_atom": 115}, {"atoms": "Al6–O9", "group": "OH", "length_ang": 1.806, "bond_order": 0.51, "charge": -0.92, "hydrogen_bonds_accepted": 1, "angle_from_the_leaving_atom": 93}, {"atoms": "Al6–O13", "group": "O(P)", "length_ang": 2.458, "bond_order": 0.2, "charge": -1.04, "hydrogen_bonds_accepted": 0, "angle_from_the_leaving_atom": 74}], "other_changing_bonds": [{"atoms": "O8–H23", "length_ang": 1.464, "bond_order": 0.22}, {"atoms": "O12–H23", "length_ang": 1.049, "bond_order": 0.61}]}, {"point": "intermediate 1", "what": "an intermediate with the bond whole, and a new group other than water on the metal", "molecules": "Al₂H₁₂PO₁₂⁻ + 2 H₂O", "free_energy_at_25_C_kJ_per_mol": {"ωB97M-V": -55.5, "PBE0-D3(BJ)": -51.0, "r²SCAN-D4": -63.2, "LC-ωPBE-D3(BJ)": -56.3, "ωB97M-V in C-PCM": -74.0}, "energy_without_thermal_terms_by_ωB97M-V_kJ_per_mol": -137.9, "centre": "Al6", "centre's_charge": 1.44, "centre's_neighbours": [{"atoms": "Al6–O5", "group": "OH(Al), which leaves", "length_ang": 1.929, "bond_order": 0.36, "charge": -0.89, "hydrogen_bonds_accepted": 0}, {"atoms": "Al6–O7", "group": "OH", "length_ang": 1.829, "bond_order": 0.51, "charge": -0.95, "hydrogen_bonds_accepted": 1, "angle_from_the_leaving_atom": 90}, {"atoms": "Al6–O8", "group": "OH₂", "length_ang": 1.97, "bond_order": 0.34, "charge": -0.74, "hydrogen_bonds_accepted": 0, "angle_from_the_leaving_atom": 90}, {"atoms": "Al6–O9", "group": "OH₂", "length_ang": 1.971, "bond_order": 0.34, "charge": -0.72, "hydrogen_bonds_accepted": 0, "angle_from_the_leaving_atom": 179}, {"atoms": "Al6–O13", "group": "O(P)", "length_ang": 1.839, "bond_order": 0.47, "charge": -1.03, "hydrogen_bonds_accepted": 0, "angle_from_the_leaving_atom": 91}, {"atoms": "Al6–O17", "group": "OH₂", "length_ang": 1.979, "bond_order": 0.34, "charge": -0.73, "hydrogen_bonds_accepted": 0, "angle_from_the_leaving_atom": 91}]}, {"point": "saddle 2", "what": "Between the two ends of its descents, Al6–O5 breaks.", "unstable_mode_per_cm": "68i", "that_mode_mostly_changes": ["O5–Al6"], "free_energy_at_25_C_kJ_per_mol": {"ωB97M-V": -21.8, "PBE0-D3(BJ)": -28.5, "r²SCAN-D4": -33.4, "LC-ωPBE-D3(BJ)": -24.2, "ωB97M-V in C-PCM": -38.5}, "energy_without_thermal_terms_by_ωB97M-V_kJ_per_mol": -93.8, "centre": "Al6", "centre's_charge": 1.51, "centre's_neighbours": [{"atoms": "Al6–O5", "group": "OH(Al), which leaves", "length_ang": 2.807, "bond_order": 0.11, "charge": -0.94, "hydrogen_bonds_accepted": 0}, {"atoms": "Al6–O7", "group": "OH", "length_ang": 1.737, "bond_order": 0.67, "charge": -0.98, "hydrogen_bonds_accepted": 0, "angle_from_the_leaving_atom": 80}, {"atoms": "Al6–O8", "group": "OH", "length_ang": 1.764, "bond_order": 0.56, "charge": -0.91, "hydrogen_bonds_accepted": 1, "angle_from_the_leaving_atom": 80}, {"atoms": "Al6–O9", "group": "OH₂", "length_ang": 1.867, "bond_order": 0.41, "charge": -0.75, "hydrogen_bonds_accepted": 0, "angle_from_the_leaving_atom": 178}, {"atoms": "Al6–O13", "group": "O(P)", "length_ang": 1.752, "bond_order": 0.54, "charge": -1.02, "hydrogen_bonds_accepted": 0, "angle_from_the_leaving_atom": 77}]}, {"point": "the products' complex", "molecules": "AlH₇PO₈⁻ + AlH₅O₄ + 2 H₂O", "free_energy_at_25_C_kJ_per_mol": {"ωB97M-V": -43.1, "PBE0-D3(BJ)": -47.7, "r²SCAN-D4": -55.9, "LC-ωPBE-D3(BJ)": -45.1, "ωB97M-V in C-PCM": -58.0}, "energy_without_thermal_terms_by_ωB97M-V_kJ_per_mol": -125.3, "centre": "Al6", "centre's_charge": 1.47, "centre's_neighbours": [{"atoms": "Al6–O5", "group": "OH(Al), which leaves", "length_ang": 5.941, "bond_order": 0, "charge": -0.99, "hydrogen_bonds_accepted": 0}, {"atoms": "Al6–O7", "group": "OH", "length_ang": 1.769, "bond_order": 0.62, "charge": -0.99, "hydrogen_bonds_accepted": 0}, {"atoms": "Al6–O8", "group": "OH", "length_ang": 1.8, "bond_order": 0.53, "charge": -0.92, "hydrogen_bonds_accepted": 1}, {"atoms": "Al6–O9", "group": "OH₂", "length_ang": 1.974, "bond_order": 0.35, "charge": -0.74, "hydrogen_bonds_accepted": 0}, {"atoms": "Al6–O13", "group": "O(P)", "length_ang": 1.791, "bond_order": 0.51, "charge": -1.03, "hydrogen_bonds_accepted": 0}, {"atoms": "Al6–O17", "group": "OH₂", "length_ang": 1.974, "bond_order": 0.33, "charge": -0.73, "hydrogen_bonds_accepted": 0}]}], "barrier": {"at_25_C_kJ_per_mol": {"ωB97M-V": 33.6, "PBE0-D3(BJ)": 22.5, "r²SCAN-D4": 29.8, "LC-ωPBE-D3(BJ)": 32.1, "ωB97M-V in C-PCM": 35.6}, "range_over_the_methods_kJ_per_mol": 13.1, "that_range_as_percent_of_ωB97M-V's_barrier": 39, "by_ωB97M-V_it_runs": "from intermediate 1 to saddle 2", "its_parts_by_ωB97M-V_kJ_per_mol": {"energy_in_a_vacuum": -4.9, "the_continuum": 49.0, "zero_point_energy": -8.4, "thermal_enthalpy": 0.7, "minus_T_times_entropy": -2.7}, "the_same_rise_by_the_structures'_B3LYP-D4_kJ_per_mol": 19.7, "the_same_rise_in_repeats_kJ_per_mol": {"ωB97M-V/def2-QZVPPD": 32.8, "ωB97M-V by Psi4": 33.8}}, "rates": [{"celsius": 25, "barrier_by_ωB97M-V_kJ_per_mol": 33.6, "log10_of_the_rate_per_second_with_1_mol_per_L_of_etchant": {"ωB97M-V": 6.9, "PBE0-D3(BJ)": 8.9, "r²SCAN-D4": 7.6, "LC-ωPBE-D3(BJ)": 7.2, "ωB97M-V in C-PCM": 6.6}}, {"celsius": 80, "barrier_by_ωB97M-V_kJ_per_mol": 33.6, "log10_of_the_rate_per_second_with_1_mol_per_L_of_etchant": {"ωB97M-V": 7.9, "PBE0-D3(BJ)": 9.5, "r²SCAN-D4": 8.5, "LC-ωPBE-D3(BJ)": 8.1, "ωB97M-V in C-PCM": 7.6}}, {"celsius": 160, "barrier_by_ωB97M-V_kJ_per_mol": 33.8, "log10_of_the_rate_per_second_with_1_mol_per_L_of_etchant": {"ωB97M-V": 8.9, "PBE0-D3(BJ)": 10.1, "r²SCAN-D4": 9.3, "LC-ωPBE-D3(BJ)": 9.1, "ωB97M-V in C-PCM": 8.6}}], "another_path": {"mechanism": "binding first: the metal takes a new group, beside its waters or in place of one, and the bond breaks afterwards", "points": ["the reactants' complex", {"point": "saddle 3", "what": "Between the two ends of its descents, Al6–O12 forms.", "unstable_mode_per_cm": "76i", "that_mode_mostly_changes": ["Al6–O12"], "free_energy_at_25_C_kJ_per_mol": {"ωB97M-V": -1.4, "PBE0-D3(BJ)": -4.4, "r²SCAN-D4": -10.5, "LC-ωPBE-D3(BJ)": -1.9, "ωB97M-V in C-PCM": -14.0}, "energy_without_thermal_terms_by_ωB97M-V_kJ_per_mol": -80.3, "centre": "Al6", "centre's_charge": 1.54, "centre's_neighbours": [{"atoms": "Al6–O5", "group": "OH(Al), which leaves", "length_ang": 1.8, "bond_order": 0.46, "charge": -0.92, "hydrogen_bonds_accepted": 0}, {"atoms": "Al6–O7", "group": "OH₂", "length_ang": 1.869, "bond_order": 0.41, "charge": -0.73, "hydrogen_bonds_accepted": 0, "angle_from_the_leaving_atom": 93}, {"atoms": "Al6–O8", "group": "OH", "length_ang": 1.742, "bond_order": 0.63, "charge": -0.94, "hydrogen_bonds_accepted": 1, "angle_from_the_leaving_atom": 121}, {"atoms": "Al6–O9", "group": "OH", "length_ang": 1.752, "bond_order": 0.61, "charge": -0.92, "hydrogen_bonds_accepted": 1, "angle_from_the_leaving_atom": 112}, {"atoms": "Al6–O12", "group": "OH(P)", "length_ang": 2.619, "bond_order": 0.13, "charge": -0.86, "hydrogen_bonds_accepted": 0, "angle_from_the_leaving_atom": 78}]}, {"point": "intermediate 2", "what": "an intermediate with the bond whole, and a new group other than water on the metal", "molecules": "Al₂H₁₀PO₁₁⁻ + 3 H₂O", "free_energy_at_25_C_kJ_per_mol": {"ωB97M-V": -3.8, "PBE0-D3(BJ)": -6.3, "r²SCAN-D4": -16.5, "LC-ωPBE-D3(BJ)": -3.7, "ωB97M-V in C-PCM": -22.5}, "energy_without_thermal_terms_by_ωB97M-V_kJ_per_mol": -90.1, "centre": "Al6", "centre's_charge": 1.51, "centre's_neighbours": [{"atoms": "Al6–O5", "group": "OH(Al), which leaves", "length_ang": 1.828, "bond_order": 0.43, "charge": -0.91, "hydrogen_bonds_accepted": 0}, {"atoms": "Al6–O7", "group": "OH₂", "length_ang": 1.947, "bond_order": 0.36, "charge": -0.71, "hydrogen_bonds_accepted": 0, "angle_from_the_leaving_atom": 87}, {"atoms": "Al6–O8", "group": "OH", "length_ang": 1.76, "bond_order": 0.6, "charge": -0.93, "hydrogen_bonds_accepted": 1, "angle_from_the_leaving_atom": 123}, {"atoms": "Al6–O9", "group": "OH", "length_ang": 1.766, "bond_order": 0.59, "charge": -0.92, "hydrogen_bonds_accepted": 1, "angle_from_the_leaving_atom": 115}, {"atoms": "Al6–O12", "group": "OH(P)", "length_ang": 2.075, "bond_order": 0.3, "charge": -0.84, "hydrogen_bonds_accepted": 0, "angle_from_the_leaving_atom": 85}]}, {"point": "saddle 4", "what": "Between the two ends of its descents, H26 moves from O12 to O15 and H29 moves from O15 to O3.", "unstable_mode_per_cm": "311i", "that_mode_mostly_changes": ["O15–H26", "O12–H26"], "free_energy_at_25_C_kJ_per_mol": {"ωB97M-V": -6.2, "PBE0-D3(BJ)": -11.2, "r²SCAN-D4": -21.7, "LC-ωPBE-D3(BJ)": -8.6, "ωB97M-V in C-PCM": -26.1}, "energy_without_thermal_terms_by_ωB97M-V_kJ_per_mol": -81.3, "note": "By ωB97M-V, with the thermal terms, it lies under a neighbouring minimum, and so is no barrier from that side.", "centre": "Al6", "centre's_charge": 1.5, "centre's_neighbours": [{"atoms": "Al6–O5", "group": "OH(Al), which leaves", "length_ang": 1.84, "bond_order": 0.43, "charge": -0.92, "hydrogen_bonds_accepted": 0}, {"atoms": "Al6–O7", "group": "OH₂", "length_ang": 1.957, "bond_order": 0.35, "charge": -0.72, "hydrogen_bonds_accepted": 0, "angle_from_the_leaving_atom": 86}, {"atoms": "Al6–O8", "group": "OH", "length_ang": 1.769, "bond_order": 0.59, "charge": -0.93, "hydrogen_bonds_accepted": 1, "angle_from_the_leaving_atom": 123}, {"atoms": "Al6–O9", "group": "OH", "length_ang": 1.77, "bond_order": 0.59, "charge": -0.93, "hydrogen_bonds_accepted": 1, "angle_from_the_leaving_atom": 115}, {"atoms": "Al6–O12", "group": "OH(P)", "length_ang": 2.008, "bond_order": 0.33, "charge": -0.88, "hydrogen_bonds_accepted": 0, "angle_from_the_leaving_atom": 86}], "other_changing_bonds": [{"atoms": "O3–H29", "length_ang": 1.681, "bond_order": 0.13}, {"atoms": "O12–H26", "length_ang": 1.132, "bond_order": 0.5}, {"atoms": "O15–H26", "length_ang": 1.311, "bond_order": 0.33}]}, "intermediate 1", "saddle 2", "the products' complex"], "barrier_at_25_C_kJ_per_mol": {"ωB97M-V": 33.6, "PBE0-D3(BJ)": 22.5, "r²SCAN-D4": 29.8, "LC-ωPBE-D3(BJ)": 32.1, "ωB97M-V in C-PCM": 35.6}}, "net_reaction": {"about": "That bond's reaction with the neutral reagent, between separate molecules in the continuum with no explicit water, each at 1 mol/L but for water, which is pure. The form of [OH][Al]([OH])(<-[OH2])[O][Al]([OH])([OH])<-[OH2] that is used has OH(Al) and OH(Al)(Al) in place of the named form's O(Al)(Al) and OH₂(Al), since none was found that is clearly lower by ωB97M-V. Against eight measured equilibria, ωB97M-V's net reactions are 28 kJ/mol (109%) too favourable for the four in which HF replaces a borate's OH, and 6 (47%) off on average for the rest.", "smiles": "O=P(O)(O)O + [OH][Al]([OH])(<-[OH2])[O][Al]([OH])([OH])<-[OH2] >> O=P(O)(O)[O][Al]([OH])([OH])<-[OH2] + [OH][Al]([OH])([OH])<-[OH2]", "free_energy_at_25_C_kJ_per_mol": {"ωB97M-V": -2.0, "PBE0-D3(BJ)": 2.3, "r²SCAN-D4": 3.4, "LC-ωPBE-D3(BJ)": 0.0, "CCSD(T)": -4.8, "ωB97M-V in C-PCM": 3.6}, "energy_without_thermal_terms_by_ωB97M-V_kJ_per_mol": -0.4}, "other_saddles_or_held_points": {"about": "These are the structures' own B3LYP-D4 energies, with no thermal terms, above the reactants' complex. None is on the paths above.", "list": [{"between": ["intermediate 1", "an intermediate with the bond whole, and a new group other than water on the metal"], "is_a_saddle": true, "energy_kJ_per_mol": 0.6, "changing_bonds_ang": ["O–H 1.44", "O–H 1.06", "O–H 1.20", "O–H 1.22"]}, {"between": ["the reactants' complex", "an intermediate with the bond whole, and a new group other than water on the metal"], "is_a_saddle": true, "energy_kJ_per_mol": 43.6, "changing_bonds_ang": ["Al–O 2.66"]}]}, "starts_in_the_search": 10363, "series": ["M(OH)₂(H₂O)–OM(OH)₂(H₂O), in which what changes is the element M", "Al(OH)₂(H₂O)–OAl(OH)₂(H₂O) with each etchant"], "structures_ang": {"the separate cluster": ["O 0.049 1.513 2.774", "Al 0.644 0.962 1.247", "O 1.900 2.035 0.735", "O 1.195 -0.788 1.272", "O -0.693 0.722 0.037", "Al -0.977 -0.508 -1.306", "O -2.682 -0.808 -1.462", "O -0.432 0.077 -2.851", "O -0.001 -1.826 -0.615", "H -0.659 1.019 3.208", "H 2.317 1.891 -0.125", "H 0.782 -1.362 0.474", "H 2.133 -1.009 1.392", "H -3.151 -1.209 -0.719", "H 0.498 0.324 -2.942", "H -1.387 1.401 0.088", "H 0.463 -2.435 -1.207"], "the reactants' complex": ["O -2.159 -1.114 -2.122", "Al -1.772 0.097 -0.901", "O -1.403 1.601 -1.753", "O -2.980 0.220 0.369", "O -0.242 -0.258 -0.043", "Al 1.552 0.351 -0.041", "O 1.023 1.625 1.336", "O 3.279 0.856 0.039", "O 1.909 -1.011 1.331", "O -0.467 0.876 3.215", "P -1.055 -0.538 3.331", "O -2.618 -0.448 2.910", "O -0.395 -1.476 2.289", "O -1.045 -1.092 4.735", "O 0.183 -1.665 -3.285", "O 1.127 1.665 -1.434", "O 1.909 -0.980 -1.434", "H -2.600 -1.924 -1.833", "H -1.772 1.742 -2.635", "H -3.914 0.184 0.125", "H 3.636 1.291 -0.746", "H 1.773 2.079 1.750", "H -2.753 -0.185 1.952", "H 2.607 -0.776 1.961", "H 1.073 -1.253 1.867", "H 0.399 1.297 2.108", "H -0.414 -0.770 0.803", "H -0.727 -1.492 -2.909", "H 0.248 -1.098 -4.068", "H 1.457 2.558 -1.253", "H 0.133 1.751 -1.650", "H 2.772 -0.900 -1.868", "H 1.236 -1.214 -2.150"], "saddle 1": ["O -1.056 -1.867 -0.777", "Al -1.203 0.053 -1.109", "O 0.126 0.027 -2.288", "O -2.908 -0.208 -1.531", "O -0.764 0.407 0.646", "Al 0.564 1.445 1.389", "O 0.440 1.812 3.098", "O 2.186 1.215 0.695", "O -0.026 2.959 0.600", "O 0.914 -2.811 0.638", "P 1.681 -1.893 1.552", "O 2.881 -1.190 0.794", "O 0.889 -0.826 2.273", "O 2.396 -2.878 2.609", "O -1.347 1.999 -1.324", "O -3.699 -2.455 -0.338", "O 2.134 1.778 -2.026", "H -1.895 -2.311 -0.507", "H 0.481 -0.845 -2.504", "H -3.437 0.585 -1.689", "H 2.247 1.512 -0.242", "H 0.666 1.072 3.677", "H 2.678 -0.164 0.715", "H -4.078 -3.081 -0.974", "H 0.625 3.653 0.430", "H -0.295 -2.242 -0.227", "H -0.746 -0.406 1.182", "H -0.799 2.519 -0.618", "H 2.932 -2.412 3.272", "H -1.103 2.345 -2.196", "H -3.626 -1.591 -0.829", "H 1.372 1.146 -2.164", "H 1.772 2.654 -2.226"], "intermediate 1": ["O 0.627 -0.425 -2.789", "Al -0.378 1.003 -2.530", "O -1.596 1.324 -3.744", "O 0.665 2.419 -2.403", "O -1.189 0.594 -0.975", "Al -0.553 -0.374 0.567", "O -2.175 -1.203 0.730", "O 0.146 -1.790 -0.610", "O 0.136 -1.373 2.121", "O 3.004 1.427 1.740", "P 1.828 1.715 0.829", "O 2.453 2.326 -0.514", "O 1.105 0.408 0.412", "O 0.804 2.696 1.401", "O 2.409 -0.674 3.244", "O -2.111 -3.323 -0.817", "O -1.134 1.090 1.766", "H 1.508 -0.329 -3.173", "H -2.284 0.660 -3.886", "H 0.432 -1.390 -1.488", "H 0.251 3.291 -2.462", "H -2.509 -1.329 1.627", "H -0.531 -2.479 -0.819", "H -0.484 -1.601 2.829", "H 1.007 -1.106 2.557", "H 1.769 2.405 -1.257", "H -2.079 -4.137 -0.293", "H -2.152 0.696 -0.960", "H 2.703 0.112 2.693", "H -2.282 -2.583 -0.156", "H -2.013 1.451 1.574", "H -0.459 1.858 1.688", "H 3.080 -1.358 3.100"], "saddle 2": ["O -0.390 -0.046 -4.645", "Al -0.244 0.207 -2.923", "O 0.709 1.637 -2.524", "O 0.661 -1.170 -2.121", "O -1.799 0.045 -2.135", "Al -1.535 -0.636 0.575", "O -3.258 -0.435 0.479", "O -0.739 -2.020 -0.176", "O -1.359 -1.041 2.389", "O 1.841 0.399 1.201", "P 0.755 1.455 1.012", "O 1.209 2.476 -0.126", "O -0.536 0.797 0.434", "O 0.454 2.259 2.254", "O 1.160 -1.667 2.757", "O -1.483 1.188 3.748", "O 2.925 -0.686 -0.951", "H 0.368 0.170 -5.205", "H 0.809 2.327 -3.194", "H 0.121 -1.605 -1.361", "H 1.580 -0.975 -1.735", "H -3.605 -0.199 -0.391", "H -1.271 -2.804 -0.367", "H -0.429 -1.383 2.591", "H -1.474 -0.232 2.988", "H 1.036 2.145 -1.073", "H -1.169 1.118 4.662", "H -2.485 0.692 -2.343", "H 1.405 -2.484 2.297", "H -0.745 1.640 3.244", "H 3.444 -0.002 -1.401", "H 2.561 -0.244 -0.128", "H 1.483 -0.925 2.170"], "the products' complex": ["O 0.707 1.619 -2.957", "Al -0.694 0.550 -3.010", "O -2.091 1.271 -2.223", "O -0.298 -0.843 -1.897", "O -1.118 -0.019 -4.602", "Al -1.171 0.029 1.339", "O -2.036 0.552 2.791", "O -1.706 -1.257 0.200", "O -0.126 -1.274 2.390", "O 1.835 -0.560 -0.515", "P 1.734 0.739 0.294", "O 2.004 1.955 -0.709", "O 0.274 0.935 0.791", "O 2.728 0.864 1.421", "O 1.319 -2.837 0.779", "O 1.801 -0.030 3.762", "O -2.274 1.333 0.349", "H 1.305 1.629 -3.716", "H -2.521 2.029 -2.641", "H 0.607 -0.765 -1.418", "H -0.947 -1.048 -1.122", "H -1.829 0.064 3.598", "H -1.510 -2.167 0.460", "H 0.403 -1.929 1.852", "H 0.539 -0.835 2.994", "H 1.511 1.852 -1.588", "H 1.477 0.726 4.275", "H -0.416 -0.353 -5.177", "H 1.608 -2.030 0.271", "H 2.188 0.363 2.928", "H -3.218 1.306 0.565", "H -2.210 1.324 -0.667", "H 2.125 -3.191 1.183"], "saddle 3": ["O -1.432 0.238 2.723", "Al -1.440 0.923 1.089", "O -2.472 0.071 -0.054", "O -1.738 2.638 0.964", "O 0.246 0.499 0.607", "Al 1.191 -1.011 0.871", "O 0.673 -1.151 2.661", "O 0.609 -2.544 0.285", "O 2.919 -0.722 0.854", "O 2.367 0.976 -3.508", "P 2.202 0.743 -2.046", "O 1.445 -0.644 -1.710", "O 1.484 1.821 -1.248", "O 3.625 0.438 -1.393", "O -1.106 -0.640 -2.291", "O -2.158 -2.666 0.498", "O -0.853 3.268 -1.625", "H -2.247 -0.122 3.100", "H -3.365 0.401 -0.225", "H -0.222 -0.654 2.843", "H -1.328 3.227 1.612", "H 0.631 -2.029 3.075", "H 0.833 -2.775 -0.627", "H 3.504 0.023 -0.481", "H 3.306 -0.330 1.650", "H 0.461 -0.644 -1.956", "H -0.010 2.761 -1.609", "H -1.402 -1.538 -2.503", "H -1.631 -0.378 -1.488", "H -1.175 -2.678 0.427", "H -2.382 -1.729 0.310", "H -1.216 3.125 -0.722", "H 0.679 1.106 -0.085"], "intermediate 2": ["O -1.185 0.449 2.819", "Al -1.444 0.903 1.129", "O -2.463 -0.223 0.253", "O -1.992 2.507 0.704", "O 0.278 0.716 0.584", "Al 1.204 -0.856 0.463", "O 0.910 -1.045 2.379", "O 0.442 -2.409 0.139", "O 2.962 -0.691 0.505", "O 1.989 0.847 -3.665", "P 2.053 0.840 -2.179", "O 1.245 -0.466 -1.574", "O 1.485 2.032 -1.437", "O 3.524 0.508 -1.688", "O -1.233 -0.233 -2.178", "O -2.017 -2.864 1.120", "O -1.184 2.577 -2.019", "H -1.930 0.122 3.342", "H -2.431 -1.147 0.582", "H 0.095 -0.541 2.714", "H -1.571 3.266 1.130", "H 0.863 -1.946 2.738", "H 0.450 -2.718 -0.776", "H 3.497 0.081 -0.763", "H 3.379 -0.498 1.355", "H 0.242 -0.437 -1.862", "H -0.212 2.497 -1.885", "H -1.280 0.746 -2.301", "H -1.721 -0.351 -1.317", "H -1.081 -2.743 0.800", "H -1.946 -2.920 2.085", "H -1.538 2.633 -1.103", "H 0.611 1.363 -0.094"], "saddle 4": ["O -1.163 0.194 3.073", "Al -1.358 1.003 1.506", "O -2.426 0.116 0.423", "O -1.691 2.713 1.524", "O 0.350 0.844 0.939", "Al 1.260 -0.731 0.659", "O 1.073 -1.021 2.586", "O 0.449 -2.270 0.341", "O 3.023 -0.580 0.624", "O 1.703 1.160 -3.357", "P 1.929 1.050 -1.880", "O 1.190 -0.276 -1.295", "O 1.474 2.207 -1.023", "O 3.457 0.693 -1.602", "O -1.176 -0.387 -1.891", "O -2.130 -2.608 1.059", "O -0.974 1.462 -3.869", "H -1.909 -0.287 3.457", "H -2.487 -0.837 0.655", "H 0.194 -0.640 2.928", "H -2.612 3.001 1.573", "H 1.127 -1.941 2.889", "H 0.438 -2.557 -0.582", "H 3.524 0.236 -0.702", "H 3.491 -0.464 1.462", "H 0.100 -0.342 -1.591", "H -1.229 2.369 -3.643", "H -1.291 0.327 -2.571", "H -1.686 -0.123 -1.067", "H -1.161 -2.511 0.849", "H -2.165 -2.753 2.016", "H 0.010 1.437 -3.757", "H 0.666 1.515 0.267"]}, "run_times": ["search by a learned potential (OrbMol-v2) plus a model of solvation (33 atoms): 842 s on 32 vCPUs (AMD EPYC).", "convergence of saddles, with the descents to their ends, by B3LYP-D4 in C-PCM water, in PySCF, 11 runs (33 atoms): 490 to 1,614 s each on 16 vCPUs (AMD EPYC, Intel Xeon).", "relaxation of the lowest candidates by B3LYP-D4 in C-PCM water, in PySCF, 8 runs (33 atoms): 247 to 850 s each on 16 vCPUs (AMD EPYC).", "search by a learned potential (OrbMol-v2) plus a model of solvation, 8 runs (15 to 33 atoms): 77 to 1,877 s each on 16 vCPUs (AMD EPYC, Intel Xeon).", "vibrations by B3LYP-D4 in C-PCM water, in PySCF, 12 runs (33 atoms): 1,169 to 1,768 s each on 32 vCPUs (AMD EPYC, Intel Xeon).", "def2-TZVPD single points in PySCF, in four functionals in SMD water, and in ωB97M-V also in C-PCM and a vacuum, 19 runs (33 atoms): 1,061 to 2,090 s each on 8 vCPUs (AMD EPYC, Intel Xeon).", "relaxation of the lowest candidates by B3LYP-D4 in C-PCM water, in PySCF, 3 runs (15 to 17 atoms): 181 to 295 s each on 8 vCPUs (AMD EPYC, Intel Xeon).", "vibrations by B3LYP-D4 in C-PCM water, in PySCF, 4 runs (15 to 17 atoms): 205 to 370 s each on 16 vCPUs (AMD EPYC).", "def2-TZVPD single points in PySCF, in four functionals in SMD water, and in ωB97M-V also in C-PCM and a vacuum, 6 runs (8 to 17 atoms): 113 to 396 s each on 4 vCPUs (AMD EPYC).", "relaxation of the lowest candidates by B3LYP-D4 in C-PCM water, in PySCF, 3 runs (8 to 16 atoms): 66 to 199 s each on 4 vCPUs (AMD EPYC).", "search by a learned potential (OrbMol-v2) plus a model of solvation, 2 runs (8 to 10 atoms): 161 to 229 s each on 4 vCPUs (AMD EPYC).", "vibrations by B3LYP-D4 in C-PCM water, in PySCF, 2 runs (8 to 10 atoms): 79 to 184 s each on 4 vCPUs (AMD EPYC).", "ωB97M-V/def2-QZVPPD single point in SMD water, in PySCF, 8 runs (33 atoms): 272 to 519 s each on 32 vCPUs (AMD EPYC, Intel Xeon).", "ωB97M-V/def2-QZVPPD single point in SMD water, in PySCF (17 atoms): 152 s on 8 vCPUs (AMD EPYC).", "ωB97M-V/def2-QZVPPD single point in SMD water, in PySCF (16 atoms): 188 s on 4 vCPUs (AMD EPYC)."]}